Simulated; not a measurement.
{"material": "amorphous SiO₂/largely crystalline HfO₂ with an oxide layer of 50% Gd and 50% Ta", "family": "dipole layers between amorphous silica and largely crystalline hafnia", "design": {"dopant": "Gd", "codopant": "Ta", "share": 50}, "added_cations_1e14_per_cm2": {"Gd": 3.63, "Ta": 3.63}, "method": "Learned potentials made this structure. NEP89 quenched the two films, and PET-MAD relaxed them, and then, with every mass set to 25 u, melted the middle of the stack at 5000 K, held it at 3200 K for 4.5 ps, cooled it to 1400 K in 9 ps and then to 100 K, and relaxed it. r²SCAN in VASP at 420 eV (PAW, Γ point, dipole correction) then relaxed it for up to 12 steps, towards 0.12 eV/Å. Atoms tagged 0 stayed where the potentials put them, and those tagged 2 moved as one body. A threshold shift is the vacuum step of a blank, which is the same stack with a layer of HfO₂, less this stack's. The learned potential is poor for open 4f shells, so it melted Y in place of Gd, and only the DFT relaxation tells the two apart. There Gd is trivalent, with its 4f electrons held in the core, so their levels are left out of the gap. Our DFT code has no PAW file of Eu, Gd or Yb with 4f in the core, so VASP calculated these cells. The undoped ones are our DFT code's.", "check_against_measurements": "This method missed its check: for six elements, differences between mean shifts were 0.32 V off, where 0.25 was allowed and predicting no change gives 0.44. That supports a large change's direction, and not its size. The other quantities are unchecked. Measured with Gd alone, in other stacks: about −0.35 V from a cap of unknown dose, though +0.11 V without the gate's silicon overlayer (Caraveo-Frescas et al., Applied Physics Letters, 2012).", "limits": "There is no silicon channel, gate metal or fixed charge, and the layer was put at the interface by hand. The potentials have no explicit long-range electrostatics. PET-MAD's energies favour large dipoles more than r²SCAN's do, so it probably exaggerates differences between layers. The slab's free faces can set its gap. The melt's height is fixed by an assumed volume for each oxide, which the added thickness mostly repeats.", "note": "This is one small glass. Its step scatters from glass to glass by 0.6 to 1.2 V, depending on the layer, so only the mean of many is a prediction. A state's shares are of its weight inside VASP's PAW spheres, and another division would give other shares.", "zero_of_the_shifts": "The blank only adds HfO₂ to HfO₂, which should shift nothing, yet its vacuum step lies 0.26 ± 0.05 V from that of the stack with no layer, for an unknown cause. So the zero of these shifts is unsure by about that much, and those from the blank were mostly more negative than the measured ones. This layer's mean shift is negative from the blank and positive from the stack with no layer, so the calculation doesn't show which way it moves a threshold.", "threshold_shift_of_all_cells_V": {"mean": -0.164, "standard_error": 0.07, "cells": 128, "mean_from_the_stack_with_no_layer": 0.1}, "r2SCAN": {"vacuum_step_hafnia_less_silica_eV": -1.979, "slab_gap_eV": 3.173, "highest_filled_state_shares": {"Si": 0.01, "O": 0.94, "Hf": 0.01, "Ta": 0.01, "Gd": 0.03}, "lowest_empty_state_shares": {"Si": 0.0, "O": 0.21, "Hf": 0.17, "Ta": 0.61, "Gd": 0.01}, "threshold_shift_V": 0.378, "largest_force_left_eV_per_angstrom": 0.109, "dopants": {"Gd": {"effective_coordination_number": 4.86, "oxygen_bond_angstrom": 2.276, "share_of_its_oxygens_on_Si": 0.35, "share_of_its_oxygens_on_Hf": 0.5}, "Ta": {"effective_coordination_number": 5.56, "oxygen_bond_angstrom": 1.975, "share_of_its_oxygens_on_Si": 0.21, "share_of_its_oxygens_on_Hf": 0.58}}, "Si_O_Si_bridges": 43, "oxygens_on_one_Si": 10, "O_O_bonds": 0}, "structure_from_the_learned_potentials": {"cell_angstrom": [10.5, 10.5, 30.0], "elements": "Si Si Si Si O Si O O O O O O O O Si O Si O O O O Si Si O Si O Si Si O Si O Si O O Si O O Si Si O Si O O O Si O Si O O O O O O O O Si O O O Si O O O O O O Si O O O Si O O O O Hf Hf Hf O O Hf O Hf O Hf O O Hf O O Hf Hf O O Hf Hf O O Hf Hf O O O O Hf O O Hf O Hf O O Hf O O O O O O O Hf O O O O Hf Hf O O O O O Hf Hf O O O O O O O O Hf Hf O O O O Ta Ta O O Gd O Gd O O O Gd O O O O Ta O Ta O Gd", "tags": "101101010100101010011001100100000010100100011100110111110010110101011110122222222111122111122121111111221112212121212212111211212211122212122222111111111111111111111111", "positions_angstrom": [[4.303, 1.231, 11.162], [0.029, 0.477, 6.486], [5.012, 0.918, 14.223], [1.405, 0.929, 10.12], [0.359, 4.674, 5.847], [9.012, 1.642, 10.745], [9.82, 3.483, 7.869], [8.314, 1.455, 12.144], [0.684, 6.24, 8.056], [2.363, 8.579, 15.596], [0.181, 1.954, 5.834], [3.672, 9.9, 8.138], [10.112, 7.422, 10.409], [10.15, 7.222, 5.858], [4.405, 3.915, 9.768], [7.643, 7.976, 5.936], [10.331, 6.107, 9.468], [6.54, 6.491, 7.734], [8.519, 3.264, 5.566], [5.01, 10.446, 10.389], [2.498, 6.391, 11.614], [5.299, 6.483, 8.746], [2.772, 0.63, 7.537], [1.69, 4.119, 12.765], [3.598, 8.872, 14.654], [7.267, 3.893, 7.788], [9.726, 9.904, 9.007], [1.891, 4.91, 11.366], [4.418, 3.445, 8.237], [9.18, 8.419, 6.362], [9.658, 9.838, 5.687], [4.358, 3.107, 6.667], [4.987, 6.878, 5.655], [2.139, 1.494, 8.765], [9.454, 6.028, 14.287], [1.559, 10.446, 6.694], [1.098, 8.551, 12.234], [0.732, 6.16, 6.426], [6.57, 6.749, 6.145], [5.263, 8.012, 9.319], [3.713, 6.039, 6.318], [9.44, 8.628, 7.981], [3.912, 6.239, 7.922], [4.914, 2.597, 10.56], [4.238, 9.243, 9.551], [3.491, 8.311, 13.127], [8.556, 4.02, 8.743], [9.779, 0.637, 7.931], [3.727, 0.0, 14.54], [10.27, 6.412, 12.94], [2.232, 6.563, 5.925], [0.155, 1.788, 10.681], [5.334, 5.277, 9.846], [9.0, 8.746, 12.477], [8.413, 2.953, 9.958], [10.18, 7.803, 12.026], [7.074, 5.351, 5.495], [8.817, 5.601, 9.066], [9.894, 4.535, 14.962], [9.993, 3.36, 6.258], [0.549, 5.025, 10.441], [2.684, 0.986, 11.162], [3.708, 4.437, 5.97], [0.714, 9.973, 9.716], [3.584, 1.677, 6.578], [10.042, 7.012, 15.514], [7.146, 3.866, 6.164], [2.949, 4.177, 10.38], [3.071, 8.683, 10.501], [8.654, 0.061, 10.074], [2.56, 7.978, 11.875], [5.812, 2.971, 5.933], [0.906, 0.322, 20.805], [0.704, 6.665, 24.452], [7.708, 6.664, 24.445], [4.207, 0.046, 22.974], [5.956, 2.71, 24.075], [7.707, 0.047, 22.976], [5.957, 4.181, 22.682], [9.459, 6.709, 22.489], [9.456, 2.71, 24.081], [9.746, 5.454, 18.784], [3.431, 1.858, 16.95], [5.573, 5.664, 18.622], [0.79, 9.646, 19.0], [5.958, 6.708, 22.489], [9.457, 4.181, 22.691], [1.483, 4.08, 14.753], [2.36, 0.545, 18.625], [4.145, 0.304, 20.676], [4.192, 9.602, 18.99], [7.707, 5.295, 22.972], [7.703, 3.858, 24.502], [7.621, 5.632, 20.832], [0.707, 5.297, 22.977], [4.066, 4.444, 19.16], [2.449, 5.571, 15.338], [7.66, 8.159, 20.788], [9.428, 1.772, 20.343], [2.486, 1.677, 20.374], [2.132, 2.426, 15.619], [4.53, 0.187, 17.259], [2.453, 1.461, 22.492], [2.456, 9.434, 22.691], [7.662, 9.58, 19.286], [9.503, 0.164, 19.099], [7.818, 3.1, 16.674], [0.705, 0.048, 22.978], [5.958, 1.458, 22.492], [5.947, 6.949, 20.317], [2.453, 6.712, 22.494], [7.723, 0.373, 20.929], [4.207, 5.296, 22.973], [0.711, 4.491, 17.085], [4.208, 6.662, 24.448], [8.101, 5.798, 16.837], [9.456, 9.432, 22.686], [4.208, 3.855, 24.5], [2.54, 8.406, 18.656], [5.958, 9.43, 22.685], [6.156, 1.832, 20.476], [7.767, 2.878, 20.341], [0.537, 8.058, 20.246], [0.706, 1.415, 24.453], [4.158, 5.576, 20.857], [9.215, 6.762, 20.365], [2.456, 2.709, 24.078], [9.839, 2.997, 18.564], [7.705, 9.106, 24.502], [0.704, 9.107, 24.503], [4.153, 8.062, 20.572], [2.369, 5.676, 18.834], [2.41, 7.067, 20.388], [2.455, 7.96, 24.079], [4.207, 9.104, 24.502], [0.707, 3.858, 24.505], [8.523, 7.708, 18.621], [7.707, 1.415, 24.451], [5.907, 8.548, 18.887], [4.206, 1.413, 24.447], [2.457, 4.182, 22.689], [9.456, 1.461, 22.495], [5.957, 7.958, 24.075], [9.456, 7.959, 24.075], [4.968, 2.086, 15.375], [0.075, 8.712, 17.329], [0.737, 2.894, 20.612], [8.017, 9.763, 17.178], [0.78, 4.266, 19.19], [9.258, 4.325, 17.049], [2.404, 3.098, 18.725], [0.728, 5.513, 20.801], [6.103, 4.678, 16.514], [4.743, 3.268, 17.603], [6.688, 0.952, 16.604], [6.488, 0.264, 14.448], [6.403, 0.732, 18.843], [7.907, 6.002, 13.981], [7.348, 10.016, 12.349], [6.222, 8.075, 12.655], [5.454, 5.614, 14.801], [7.596, 8.125, 15.35], [4.365, 2.861, 20.397], [8.816, 8.026, 16.766], [4.952, 1.238, 12.64], [6.31, 7.217, 14.257], [4.965, 8.244, 15.238], [1.644, 7.015, 16.685]]}, "structure_after_r2SCAN": {"cell_angstrom": [10.5, 10.5, 30.0], "elements": "Si Si Si Si O Si O O O O O O O O Si O Si O O O O Si Si O Si O Si Si O Si O Si O O Si O O Si Si O Si O O O Si O Si O O O O O O O O Si O O O Si O O O O O O Si O O O Si O O O O Hf Hf Hf O O Hf O Hf O Hf O O Hf O O Hf Hf O O Hf Hf O O Hf Hf O O O O Hf O O Hf O Hf O O Hf O O O O O O O Hf O O O O Hf Hf O O O O O Hf Hf O O O O O O O O Hf Hf O O O O Ta Ta O O Gd O Gd O O O Gd O O O O Ta O Ta O Gd", "tags": "101101010100101010011001100100000010100100011100110111110010110101011110122222222111122111122121111111221112212121212212111211212211122212122222111111111111111111111111", "positions_angstrom": [[4.286, 1.229, 11.11], [0.029, 0.477, 6.486], [4.998, 0.926, 14.14], [1.393, 0.936, 10.115], [0.359, 4.674, 5.847], [9.01, 1.66, 10.75], [9.82, 3.483, 7.869], [8.314, 1.456, 12.151], [0.684, 6.24, 8.056], [2.384, 8.539, 15.505], [0.181, 1.954, 5.834], [3.672, 9.9, 8.138], [10.132, 7.455, 10.333], [10.15, 7.222, 5.858], [4.414, 3.919, 9.76], [7.643, 7.976, 5.936], [10.332, 6.106, 9.444], [6.54, 6.491, 7.734], [8.519, 3.264, 5.566], [4.998, 10.416, 10.394], [2.5, 6.389, 11.63], [5.299, 6.483, 8.746], [2.772, 0.63, 7.537], [1.644, 4.102, 12.726], [3.617, 8.878, 14.577], [7.267, 3.893, 7.788], [9.726, 9.904, 9.007], [1.891, 4.912, 11.348], [4.418, 3.445, 8.237], [9.18, 8.419, 6.362], [9.658, 9.838, 5.687], [4.358, 3.107, 6.667], [4.987, 6.878, 5.655], [2.139, 1.494, 8.765], [9.398, 5.967, 14.124], [1.559, 10.446, 6.694], [1.078, 8.545, 12.205], [0.732, 6.16, 6.426], [6.57, 6.749, 6.145], [5.267, 8.014, 9.308], [3.713, 6.039, 6.318], [9.44, 8.628, 7.981], [3.912, 6.239, 7.922], [4.923, 2.576, 10.509], [4.226, 9.225, 9.532], [3.501, 8.414, 13.024], [8.556, 4.02, 8.743], [9.779, 0.637, 7.931], [3.726, 0.018, 14.537], [10.213, 6.394, 12.799], [2.232, 6.563, 5.925], [0.151, 1.796, 10.692], [5.344, 5.275, 9.845], [8.964, 8.744, 12.376], [8.41, 2.963, 9.966], [10.161, 7.815, 11.944], [7.074, 5.351, 5.495], [8.817, 5.601, 9.066], [9.841, 4.486, 14.806], [9.993, 3.36, 6.258], [0.558, 5.033, 10.418], [2.672, 0.977, 11.148], [3.708, 4.437, 5.97], [0.703, 9.982, 9.728], [3.584, 1.677, 6.578], [10.006, 6.931, 15.362], [7.146, 3.866, 6.164], [2.966, 4.174, 10.39], [3.027, 8.654, 10.429], [8.639, 0.079, 10.058], [2.541, 7.986, 11.823], [5.812, 2.971, 5.933], [0.901, 0.25, 20.615], [0.669, 6.643, 24.234], [7.673, 6.642, 24.227], [4.172, 0.024, 22.757], [5.922, 2.688, 23.857], [7.672, 0.025, 22.758], [5.922, 4.159, 22.464], [9.424, 6.687, 22.272], [9.421, 2.688, 23.864], [9.759, 5.483, 18.532], [3.414, 1.791, 16.808], [5.496, 5.649, 18.42], [0.744, 9.611, 18.821], [5.923, 6.686, 22.272], [9.422, 4.159, 22.473], [1.444, 4.006, 14.698], [2.313, 0.51, 18.432], [4.116, 0.269, 20.478], [4.15, 9.549, 18.813], [7.672, 5.273, 22.754], [7.668, 3.836, 24.284], [7.592, 5.604, 20.618], [0.672, 5.275, 22.76], [4.023, 4.414, 18.976], [2.463, 5.464, 15.266], [7.638, 8.129, 20.604], [9.349, 1.752, 20.154], [2.446, 1.634, 20.177], [2.136, 2.35, 15.479], [4.525, 0.156, 17.137], [2.418, 1.439, 22.275], [2.421, 9.412, 22.473], [7.628, 9.54, 19.104], [9.469, 0.138, 18.934], [7.798, 3.079, 16.474], [0.67, 0.026, 22.76], [5.924, 1.436, 22.274], [5.917, 6.911, 20.103], [2.418, 6.69, 22.276], [7.684, 0.347, 20.733], [4.172, 5.274, 22.756], [0.672, 4.365, 16.892], [4.174, 6.64, 24.23], [8.006, 5.78, 16.636], [9.421, 9.41, 22.468], [4.173, 3.833, 24.283], [2.485, 8.378, 18.505], [5.923, 9.408, 22.468], [6.096, 1.79, 20.276], [7.695, 2.846, 20.171], [0.484, 7.997, 20.036], [0.671, 1.393, 24.235], [4.115, 5.538, 20.662], [9.175, 6.735, 20.15], [2.422, 2.687, 23.86], [9.731, 3.003, 18.418], [7.67, 9.084, 24.285], [0.669, 9.085, 24.285], [4.114, 8.01, 20.368], [2.333, 5.638, 18.637], [2.372, 7.026, 20.186], [2.42, 7.938, 23.861], [4.172, 9.082, 24.284], [0.672, 3.836, 24.287], [8.429, 7.64, 18.443], [7.672, 1.393, 24.234], [5.87, 8.525, 18.729], [4.171, 1.391, 24.229], [2.422, 4.16, 22.471], [9.421, 1.439, 22.278], [5.922, 7.936, 23.857], [9.421, 7.937, 23.858], [4.988, 2.121, 15.264], [0.004, 8.668, 17.18], [0.684, 2.818, 20.41], [7.978, 9.704, 17.022], [0.737, 4.205, 18.997], [9.198, 4.327, 16.854], [2.365, 3.059, 18.555], [0.693, 5.452, 20.599], [6.004, 4.574, 16.223], [4.706, 3.21, 17.473], [6.743, 0.954, 16.454], [6.451, 0.221, 14.315], [6.397, 0.688, 18.671], [7.846, 5.909, 13.829], [7.282, 10.005, 12.19], [6.169, 8.0, 12.437], [5.34, 5.597, 14.519], [7.619, 8.105, 15.1], [4.313, 2.819, 20.208], [8.755, 7.962, 16.583], [4.902, 1.27, 12.587], [6.273, 7.174, 14.049], [5.0, 8.234, 15.112], [1.592, 6.954, 16.564]]}, "run_times": ["melt and quench of 2 cells with the learned potential PET-MAD, 64 runs (168 atoms): 2,312 to 5,656 s each on 4 vCPUs (AMD EPYC, Intel Xeon).", "r²SCAN relaxation in VASP, 128 runs (168 atoms): 1,260 to 5,704 s each on 16 vCPUs (AMD EPYC, Intel Xeon).", "HSE06 single point in VASP, 4 runs (168 atoms): 2,047 to 4,325 s each on 16 vCPUs (AMD EPYC)."]}